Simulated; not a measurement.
{"material": "GaN/Al₀.₃₇₅Ga₀.₆₂₅N on Al₀.₅₆₂₅Ga₀.₄₃₇₅N(0001)", "family": "junctions of wurtzite nitrides and oxides", "design": {"substrate": "Al0.5625Ga0.4375N", "face": "0001", "first": "GaN", "second": "Al0.375Ga0.625N"}, "junction": "GaN/Al₀.₃₇₅Ga₀.₆₂₅N on Al₀.₅₆₂₅Ga₀.₄₃₇₅N(0001)", "substrate": "Al0.5625Ga0.4375N", "face": "0001", "method": "VASP. Each layer is strained to the substrate's lattice and relaxed in r²SCAN+rVV10. Its band edges are HSE06's, plus the shift that spin–orbit coupling gives the valence edge in r²SCAN. A superlattice of the two, relaxed in r²SCAN, lines them up. An alloy's conduction edge is the centre of its lowest unfolded valley.", "check_against_measurements": {"summary": "Against ten measured wurtzite junctions, all with GaN or ZnO as one side, changes in the barrier for holes were worse than predicting none. That comes from ScAlN on GaN, which missed a second-hand value (Jin et al., 2020, as quoted by Lonergan et al., 2026) by 0.79 eV. Our DFT code gives the same barrier within 0.01, and the cause is unchecked. Scandium was left out of these rules after that was seen. The other nine missed by 0.07 on average, where their measured barriers average only 0.11 and none is over 0.25, so they miss the bar too. Of four barriers for electrons, two came out at about half the measured value, and one at over twice it. Larger barriers are unchecked, and the gaps weren't scored.", "properties": {"barrier for electrons": {"bar": "missed, with only four measured junctions against the six needed, which were 0.18 eV off on barriers that average 0.33", "least_change_taken_as_resolved": "0.35 eV"}, "barrier for holes": {"bar": "missed, with an error in a change of 0.25 eV, or 0.09 without one junction with scandium, where predicting no change has 0.17 and the bar is half of that", "least_change_taken_as_resolved": "0.35 eV"}}, "failed": {"barrier for holes, counting one junction with scandium, which was then left out of the family": "an error in a change of 0.25 eV, against a bar of 0.09 and 0.17 for predicting no change"}}, "limits": "The atoms are at rest and the interfaces abrupt. Each layer is taken as coherent and uniform, whether or not it could be grown so. This method's gaps are mostly too small, by up to about 0.3 eV in cubic III–V compounds, 0.5 in cubic II–VI ones and 0.9 in ZnO, so it can close a narrow gap that is really open. On this polar face the layers' polarisation gives them fields. The barriers are the steps at the interfaces, without those. An alloy's small cell can split its top valence bands without any strain, which lifts its valence edge. The small cell also mixes the valleys, so the conduction edge can lie 0.3 eV above the cell's lowest level, and is then uncertain by about 0.1. The line-up is the mean over two cuts of the alloy's cell, of which the first is shown.", "definition": "A barrier is the step in energy that a carrier meets in passing from the first layer into the second, as the mean of the superlattice's two interfaces. For electrons it is the second layer's conduction edge less the first's, and for holes the first layer's valence edge less the second's.", "barriers_eV": {"HSE06": {"electrons": 0.437, "holes": 0.344}, "HSE06 with spin–orbit coupling": {"electrons": 0.437, "holes": 0.344}}, "alignment_as_calculated": "of type I, with both carriers in the first layer, though its smaller barrier is near enough to zero for the method's error to change the type", "fields_along_0001_in_the_superlattices_layers_MV_per_cm": [-1.4, 1.8], "first_layer": {"material": "GaN", "cell": "four atoms", "unstrained_a_by_Vegards_law_A": 3.182, "mean_strain_in_plane_percent": -1.41, "strain_along_growth_axis_percent": 0.7, "mean_tensile_stress_in_plane_GPa": -6.7, "mean_bond_lengths_A": {"Ga–N": 1.933}, "band_gap_eV": {"HSE06": 3.294, "HSE06 with spin–orbit coupling": 3.293}, "HSE06_valleys_above_conduction_edge_eV": {"Γ": [-0.0], "U": [2.06, 2.06, 2.06], "K": [2.82], "M": [3.26, 3.26, 3.26]}, "r2SCAN_splitting_of_top_two_valence_bands_eV": 0.005, "structure_before_relaxing": {"cell_A": [[3.137, 0.0, 0.0], [-1.568, 2.717, 0.0], [0.0, 0.0, 5.225]], "symbols": ["Ga", "N", "Ga", "N"], "positions_A": [[-0.0, 1.811, 1.306], [-0.0, 1.811, 3.266], [1.568, 0.906, 3.919], [1.568, 0.906, 0.653]]}, "structure_after_relaxing": {"cell_A": [[3.137, 0.0, 0.0], [-1.568, 2.717, 0.0], [0.0, 0.0, 5.217]], "symbols": ["Ga", "N", "Ga", "N"], "positions_A": [[0.0, 1.811, 1.31], [-0.0, 1.811, 3.255], [1.568, 0.906, 3.918], [1.568, 0.906, 0.647]]}}, "second_layer": {"material": "Al0.375Ga0.625N", "cell": "one special quasirandom structure of 32 atoms", "unstrained_a_by_Vegards_law_A": 3.152, "mean_strain_in_plane_percent": -0.48, "strain_along_growth_axis_percent": 0.4, "mean_tensile_stress_in_plane_GPa": -2.0, "mean_bond_lengths_A": {"Al–N": 1.891, "Ga–N": 1.94}, "band_gap_eV": {"HSE06": 4.075, "HSE06 with spin–orbit coupling": 4.073}, "HSE06_valleys_above_conduction_edge_eV": {"Γ": [0.0], "U": [1.61, 1.61, 1.61], "K": [2.16], "M": [2.55, 2.54, 2.55]}, "r2SCAN_splitting_of_top_two_valence_bands_by_strain_and_the_cells_low_symmetry_eV": 0.018, "structure_before_relaxing": {"cell_A": [[6.274, 0.0, 0.0], [-3.137, 5.433, 0.0], [0.0, 0.0, 10.233]], "symbols": ["Al", "N", "Ga", "N", "Ga", "N", "Al", "N", "Ga", "N", "Al", "N", "Ga", "N", "Ga", "N", "Ga", "N", "Ga", "N", "Ga", "N", "Al", "N", "Ga", "N", "Ga", "N", "Al", "N", "Al", "N"], "positions_A": [[-0.0, 1.811, 1.279], [-0.0, 1.811, 3.198], [1.568, 0.906, 3.837], [1.568, 0.906, 0.64], [-0.0, 1.811, 6.396], [-0.0, 1.811, 8.315], [1.568, 0.906, 8.954], [1.568, 0.906, 5.756], [-1.568, 4.528, 1.279], [-1.568, 4.528, 3.198], [-0.0, 3.622, 3.837], [-0.0, 3.622, 0.64], [-1.568, 4.528, 6.396], [-1.568, 4.528, 8.315], [-0.0, 3.622, 8.954], [-0.0, 3.622, 5.756], [3.137, 1.811, 1.279], [3.137, 1.811, 3.198], [4.706, 0.906, 3.837], [4.706, 0.906, 0.64], [3.137, 1.811, 6.396], [3.137, 1.811, 8.315], [4.706, 0.906, 8.954], [4.706, 0.906, 5.756], [1.568, 4.528, 1.279], [1.568, 4.528, 3.198], [3.137, 3.622, 3.837], [3.137, 3.622, 0.64], [1.568, 4.528, 6.396], [1.568, 4.528, 8.315], [3.137, 3.622, 8.954], [3.137, 3.622, 5.756]]}, "structure_after_relaxing": {"cell_A": [[6.274, 0.0, 0.0], [-3.137, 5.433, 0.0], [0.0, 0.0, 10.244]], "symbols": ["Al", "N", "Ga", "N", "Ga", "N", "Al", "N", "Ga", "N", "Al", "N", "Ga", "N", "Ga", "N", "Ga", "N", "Ga", "N", "Ga", "N", "Al", "N", "Ga", "N", "Ga", "N", "Al", "N", "Al", "N"], "positions_A": [[-0.002, 1.808, 1.263], [-0.003, 1.85, 3.165], [1.563, 0.91, 3.827], [1.53, 0.924, 0.616], [-0.001, 1.815, 6.411], [0.001, 1.773, 8.358], [1.565, 0.906, 8.967], [1.57, 0.909, 5.768], [-1.572, 4.528, 1.27], [-1.537, 4.506, 3.223], [0.003, 3.616, 3.833], [0.002, 3.584, 0.659], [-1.562, 4.526, 6.409], [-1.598, 4.549, 8.363], [0.005, 3.623, 8.962], [0.036, 3.639, 5.738], [3.139, 1.812, 1.243], [3.14, 1.813, 3.189], [4.71, 0.907, 3.839], [4.744, 0.921, 0.606], [3.138, 1.809, 6.435], [3.137, 1.808, 8.397], [4.709, 0.9, 8.955], [4.704, 0.868, 5.79], [1.571, 4.531, 1.271], [1.536, 4.509, 3.217], [3.134, 3.623, 3.85], [3.134, 3.629, 0.584], [1.563, 4.526, 6.406], [1.598, 4.548, 8.306], [3.131, 3.627, 8.942], [3.103, 3.638, 5.801]]}}, "superlattice_before_relaxing": {"cell_A": [[6.274, 0.0, 0.0], [-3.137, 5.433, 0.0], [0.0, 0.0, 31.018]], "symbols": ["Ga", "N", "Ga", "N", "Ga", "N", "Ga", "N", "Ga", "N", "Ga", "N", "Ga", "N", "Ga", "N", "Ga", "N", "Ga", "N", "Ga", "N", "Ga", "N", "Ga", "N", "Ga", "N", "Ga", "N", "Ga", "N", "Ga", "N", "Ga", "N", "Ga", "N", "Ga", "N", "Ga", "N", "Ga", "N", "Ga", "N", "Ga", "N", "Al", "N", "Ga", "N", "Ga", "N", "Al", "N", "Ga", "N", "Al", "N", "Ga", "N", "Ga", "N", "Ga", "N", "Ga", "N", "Ga", "N", "Al", "N", "Ga", "N", "Ga", "N", "Al", "N", "Al", "N", "Al", "N", "Ga", "N", "Ga", "N", "Al", "N", "Ga", "N", "Ga", "N", "Ga", "N", "Ga", "N"], "positions_A": [[0.0, 1.811, 1.31], [0.0, 1.811, 3.255], [1.568, 0.906, 3.918], [1.568, 0.906, 0.647], [0.0, 1.811, 6.527], [0.0, 1.811, 8.473], [1.568, 0.906, 9.135], [1.568, 0.906, 5.864], [0.0, 1.811, 11.744], [0.0, 1.811, 13.69], [1.568, 0.906, 14.353], [1.568, 0.906, 11.081], [-1.568, 4.528, 1.31], [-1.568, 4.528, 3.255], [-0.0, 3.622, 3.918], [0.0, 3.622, 0.647], [-1.568, 4.528, 6.527], [-1.568, 4.528, 8.473], [-0.0, 3.622, 9.135], [0.0, 3.622, 5.864], [-1.568, 4.528, 11.744], [-1.568, 4.528, 13.69], [-0.0, 3.622, 14.353], [0.0, 3.622, 11.081], [3.137, 1.811, 1.31], [3.137, 1.811, 3.255], [4.705, 0.906, 3.918], [4.706, 0.906, 0.647], [3.137, 1.811, 6.527], [3.137, 1.811, 8.473], [4.705, 0.906, 9.135], [4.706, 0.906, 5.864], [3.137, 1.811, 11.744], [3.137, 1.811, 13.69], [4.705, 0.906, 14.353], [4.706, 0.906, 11.081], [1.569, 4.528, 1.31], [1.568, 4.528, 3.255], [3.137, 3.622, 3.918], [3.137, 3.622, 0.647], [1.569, 4.528, 6.527], [1.568, 4.528, 8.473], [3.137, 3.622, 9.135], [3.137, 3.622, 5.864], [1.569, 4.528, 11.744], [1.568, 4.528, 13.69], [3.137, 3.622, 14.353], [3.137, 3.622, 11.081], [-0.002, 1.808, 16.915], [-0.003, 1.85, 18.816], [1.563, 0.91, 19.479], [1.53, 0.924, 16.268], [-0.001, 1.815, 22.063], [0.001, 1.773, 24.01], [1.565, 0.906, 24.619], [1.57, 0.909, 21.42], [-1.572, 4.528, 16.921], [-1.537, 4.506, 18.875], [0.003, 3.616, 19.484], [0.002, 3.584, 16.31], [-1.562, 4.526, 22.061], [-1.598, 4.549, 24.015], [0.005, 3.623, 24.614], [0.036, 3.639, 21.39], [3.139, 1.812, 16.894], [3.14, 1.813, 18.84], [4.71, 0.907, 19.49], [4.744, 0.921, 16.258], [3.138, 1.809, 22.087], [3.137, 1.808, 24.048], [4.709, 0.9, 24.607], [4.704, 0.868, 21.442], [1.571, 4.531, 16.922], [1.536, 4.509, 18.868], [3.134, 3.623, 19.502], [3.134, 3.629, 16.235], [1.563, 4.526, 22.058], [1.598, 4.548, 23.958], [3.131, 3.627, 24.594], [3.103, 3.638, 21.452], [-0.002, 1.808, 27.159], [-0.003, 1.85, 29.061], [1.563, 0.91, 29.723], [1.53, 0.924, 26.512], [-1.572, 4.528, 27.166], [-1.537, 4.506, 29.119], [0.003, 3.616, 29.729], [0.002, 3.584, 26.555], [3.139, 1.812, 27.139], [3.14, 1.813, 29.084], [4.71, 0.907, 29.735], [4.744, 0.921, 26.502], [1.571, 4.531, 27.167], [1.536, 4.509, 29.113], [3.134, 3.623, 29.746], [3.134, 3.629, 26.48]]}, "superlattice_after_relaxing": {"cell_A": [[6.274, 0.0, 0.0], [-3.137, 5.433, 0.0], [0.0, 0.0, 31.018]], "symbols": ["Ga", "N", "Ga", "N", "Ga", "N", "Ga", "N", "Ga", "N", "Ga", "N", "Ga", "N", "Ga", "N", "Ga", "N", "Ga", "N", "Ga", "N", "Ga", "N", "Ga", "N", "Ga", "N", "Ga", "N", "Ga", "N", "Ga", "N", "Ga", "N", "Ga", "N", "Ga", "N", "Ga", "N", "Ga", "N", "Ga", "N", "Ga", "N", "Al", "N", "Ga", "N", "Ga", "N", "Al", "N", "Ga", "N", "Al", "N", "Ga", "N", "Ga", "N", "Ga", "N", "Ga", "N", "Ga", "N", "Al", "N", "Ga", "N", "Ga", "N", "Al", "N", "Al", "N", "Al", "N", "Ga", "N", "Ga", "N", "Al", "N", "Ga", "N", "Ga", "N", "Ga", "N", "Ga", "N"], "positions_A": [[-0.0, 1.818, 1.307], [-0.0, 1.814, 3.255], [1.568, 0.904, 3.912], [1.567, 0.907, 0.657], [-0.0, 1.81, 6.52], [-0.0, 1.811, 8.468], [1.569, 0.906, 9.125], [1.568, 0.905, 5.86], [0.0, 1.811, 11.729], [0.001, 1.811, 13.673], [1.564, 0.907, 14.344], [1.569, 0.906, 11.073], [-1.56, 4.524, 1.3], [-1.565, 4.526, 3.251], [-0.0, 3.623, 3.918], [-0.001, 3.618, 0.597], [-1.57, 4.528, 6.52], [-1.569, 4.528, 8.468], [-0.0, 3.623, 9.125], [-0.0, 3.622, 5.865], [-1.568, 4.529, 11.733], [-1.566, 4.53, 13.682], [-0.0, 3.619, 14.337], [-0.0, 3.623, 11.073], [3.137, 1.81, 1.314], [3.137, 1.81, 3.259], [4.706, 0.904, 3.911], [4.707, 0.907, 0.659], [3.137, 1.812, 6.517], [3.137, 1.812, 8.466], [4.705, 0.906, 9.125], [4.706, 0.905, 5.86], [3.137, 1.81, 11.736], [3.137, 1.808, 13.686], [4.71, 0.907, 14.342], [4.705, 0.906, 11.073], [1.56, 4.523, 1.3], [1.565, 4.526, 3.25], [3.137, 3.623, 3.908], [3.137, 3.621, 0.665], [1.569, 4.528, 6.52], [1.569, 4.528, 8.468], [3.137, 3.622, 9.128], [3.137, 3.623, 5.858], [1.568, 4.529, 11.733], [1.566, 4.53, 13.682], [3.137, 3.624, 14.332], [3.137, 3.622, 11.078], [-0.001, 1.816, 16.927], [-0.002, 1.855, 18.825], [1.562, 0.91, 19.491], [1.531, 0.924, 16.3], [-0.001, 1.816, 22.075], [0.0, 1.773, 24.016], [1.566, 0.907, 24.624], [1.569, 0.909, 21.428], [-1.564, 4.525, 16.932], [-1.534, 4.506, 18.883], [0.003, 3.617, 19.5], [-0.001, 3.581, 16.287], [-1.562, 4.526, 22.073], [-1.598, 4.549, 24.021], [0.006, 3.623, 24.62], [0.036, 3.64, 21.4], [3.138, 1.811, 16.919], [3.139, 1.813, 18.857], [4.712, 0.906, 19.5], [4.743, 0.925, 16.296], [3.139, 1.81, 22.091], [3.137, 1.808, 24.05], [4.709, 0.9, 24.613], [4.706, 0.868, 21.448], [1.564, 4.527, 16.927], [1.533, 4.508, 18.873], [3.134, 3.625, 19.512], [3.138, 3.625, 16.274], [1.564, 4.527, 22.068], [1.599, 4.549, 23.962], [3.131, 3.627, 24.6], [3.103, 3.64, 21.459], [-0.001, 1.806, 27.159], [-0.001, 1.849, 29.054], [1.562, 0.909, 29.73], [1.531, 0.924, 26.51], [-1.573, 4.53, 27.165], [-1.536, 4.508, 29.112], [-0.001, 3.613, 29.721], [0.002, 3.584, 26.556], [3.138, 1.812, 27.142], [3.137, 1.811, 29.083], [4.712, 0.91, 29.733], [4.743, 0.921, 26.503], [1.572, 4.531, 27.172], [1.536, 4.509, 29.116], [3.137, 3.622, 29.743], [3.133, 3.628, 26.481]]}, "run_times": ["r²SCAN+rVV10 relaxation of a strained layer in VASP, 2 runs (4 to 32 atoms): 116 to 1,068 s each on 16 vCPUs (Intel Xeon).", "r²SCAN and HSE06 levels of a strained layer in VASP, 2 runs (4 to 32 atoms): 555 to 1,638 s each on 16 vCPUs (AMD EPYC).", "r²SCAN levels of a strained layer, without and with spin–orbit coupling, in VASP, 2 runs (4 to 32 atoms): 78 to 524 s each on 16 vCPUs (AMD EPYC).", "r²SCAN relaxation of the superlattice in VASP, 2 runs (96 atoms): 1,370 to 1,407 s each on 60 vCPUs (AMD EPYC)."]}